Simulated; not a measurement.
{"formula": "Pa2Os2In", "space_group": "P4/mbm", "property": "orbital make-up of the electronic states", "method": {"name": "r²SCAN, with Löwdin's projections of the states", "program": "our DFT code", "known_error": "In our tests on 61 crystals, our DFT code and VASP agreed within 0.05 eV on a centre and 1 point on a share nine times in ten, but another choice of orbitals often changes a share by 10 to 60% of itself, and typically moves a centre by 0.1 eV, or by 0.3 for an early metal's d and 0.7 for a metal's p."}, "notes": ["Our DFT code projects the states on free atoms' orbitals, made orthogonal by Löwdin's method, and our own script averages over energy, so counts and shares are approximate.", "A shell's centre is the mean energy of the middle 80% of its filled states, over all its element's atoms, and its marks are the means around their 10% and 90% points. Its count includes its share of the bonds, so a formally empty shell has one too.", "Energies are from the Fermi level, and states are counted down to −12 eV, or −17 for Pa 6d, In 5s and In 5p. A shell may have gaps between its marks, so its centre is a mean and needn't be a level. Weight in a distant band can pull a mark far out, and the centre too.", "In reality the 5f states of Pa are much changed by spin–orbit coupling and by correlation, which are left out, so their figures are only a rough guide.", "Densities of states are of both spins, and are converged to about 5%, except beside narrow peaks and in dips. Those at the Fermi level are averaged over about 0.1 eV, so beside a steep edge they take in its tail.", "The rest of the states lies in shells that aren't named, such as most elements' outer s, or in no orbital, as between the atoms. Most metals' empty p shells aren't projected on, so their neighbours' counts and shares take in part of that weight.", "The d shell of Pa is wide enough to take in part of the neighbours' states, so its weight in the filled states and at the Fermi level can be too high.", "These states are calculated without spin–orbit coupling, which would split In 5p and Os 5d.", "The remaining notes are on the crystal's structure and ground state.", "Few compounds of Pa have been made, so a missing competing phase is likelier than usual.", "DFT can miss strong correlation in the 5f bands of protactinium, so the real states at the Fermi level may be quite different."], "values": {"filled_shells": {"Pa 6d": {"electrons_per_atom": 3.1, "centre_eV": -3.04, "lower_mark_eV": -5.5, "upper_mark_eV": -0.7}, "Pa 5f": {"electrons_per_atom": 1.7, "centre_eV": -1.48, "lower_mark_eV": -3.4, "upper_mark_eV": -0.2}, "Os 5d": {"electrons_per_atom": 6.8, "centre_eV": -2.49, "lower_mark_eV": -4.2, "upper_mark_eV": -1.0}, "In 5s": {"electrons_per_atom": 1.0, "centre_eV": -5.9, "lower_mark_eV": -7.3, "upper_mark_eV": -1.4}, "In 5p": {"electrons_per_atom": 1.8, "centre_eV": -2.67, "lower_mark_eV": -5.0, "upper_mark_eV": -0.4}}, "states_at_the_fermi_level_per_eV_per_atom": 0.85, "mean_states_per_eV_per_atom_in_ranges_from_the_fermi_level": {"−1.5 to 0 eV": 1.0, "−0.3 to 0 eV": 0.79, "0 to 0.3 eV": 0.9, "0 to 1.5 eV": 1.76}, "shares_at_the_fermi_level_percent": {"Pa 5f": 40, "Pa 6d": 24, "Os 5d": 17, "In 5p": 9, "In 5s": 1, "the rest": 9}, "states_at_the_fermi_level_per_eV_per_atom_of_its_element": {"Pa 6d": 0.51, "Pa 5f": 0.86, "Os 5d": 0.35, "In 5s": 0.056, "In 5p": 0.38}}, "structure": {"cell": {"a": 7.659, "c": 3.576}, "sites": [["Pa", "4g", 0.1662, 0.6662, 0], ["Os", "4h", 0.3634, 0.8634, 0.5], ["In", "2b", 0, 0, 0.5]], "relaxed_in": "r²SCAN", "starting_structure": "a calculated one, made by putting other elements into a structure from the Materials Project or the Crystallography Open Database and relaxing it with the learned potential PET-OMat"}, "ground_state": {"method": "r²SCAN", "program": "our DFT code", "energy_above_hull_meV_per_atom": 8, "magnetic_order": "none"}, "notes_on_the_results": {"notes": ["Within 1.5 eV of the Fermi level the density of states, per eV and atom and averaged over about 0.1 eV, is highest (4.46) at +1.30 eV. Within 1.5 eV of the Fermi level it is lowest (0.60) at −0.75 eV."]}, "run_times": {"this_property": ["Our DFT code, r²SCAN single point with density of states (10 atoms, 250 k-points, 1,458-point k-mesh for the density of states): 12 s on 16 vCPUs (AMD EPYC)."]}}